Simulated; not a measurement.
{"material": "amorphous SiO₂/largely crystalline HfO₂ with an oxide layer of 75% Gd and 25% Th", "family": "dipole layers between amorphous silica and largely crystalline hafnia", "design": {"dopant": "Gd", "codopant": "Th", "share": 25}, "added_cations_1e14_per_cm2": {"Gd": 5.44, "Th": 1.81}, "method": "Learned potentials made this structure. NEP89 quenched the two films, and PET-MAD relaxed them, and then, with every mass set to 25 u, melted the middle of the stack at 5000 K, held it at 3200 K for 4.5 ps, cooled it to 1400 K in 9 ps and then to 100 K, and relaxed it. r²SCAN in VASP at 420 eV (PAW, Γ point, dipole correction) then relaxed it for up to 12 steps, towards 0.12 eV/Å. Atoms tagged 0 stayed where the potentials put them, and those tagged 2 moved as one body. A threshold shift is the vacuum step of a blank, which is the same stack with a layer of HfO₂, less this stack's. The learned potential is poor for open 4f shells, so it melted Y in place of Gd, and only the DFT relaxation tells the two apart. There Gd is trivalent, with its 4f electrons held in the core, so their levels are left out of the gap. Our DFT code has no PAW file of Eu, Gd or Yb with 4f in the core, so VASP calculated these cells. The undoped ones are our DFT code's.", "check_against_measurements": "This method missed its check: for six elements, differences between mean shifts were 0.32 V off, where 0.25 was allowed and predicting no change gives 0.44. That supports a large change's direction, and not its size. The other quantities are unchecked. Measured with Gd alone, in other stacks: about −0.35 V from a cap of unknown dose, though +0.11 V without the gate's silicon overlayer (Caraveo-Frescas et al., Applied Physics Letters, 2012). No measured shift was compared for Th.", "limits": "There is no silicon channel, gate metal or fixed charge, and the layer was put at the interface by hand. The potentials have no explicit long-range electrostatics. PET-MAD's energies favour large dipoles more than r²SCAN's do, so it probably exaggerates differences between layers. The slab's free faces can set its gap. The melt's height is fixed by an assumed volume for each oxide, which the added thickness mostly repeats.", "note": "This is one small glass. Its step scatters from glass to glass by 0.6 to 1.2 V, depending on the layer, so only the mean of many is a prediction. A state's shares are of its weight inside VASP's PAW spheres, and another division would give other shares.", "zero_of_the_shifts": "The blank only adds HfO₂ to HfO₂, which should shift nothing, yet its vacuum step lies 0.26 ± 0.05 V from that of the stack with no layer, for an unknown cause. So the zero of these shifts is unsure by about that much, and those from the blank were mostly more negative than the measured ones.", "threshold_shift_of_all_cells_V": {"mean": -0.355, "standard_error": 0.073, "cells": 128, "mean_from_the_stack_with_no_layer": -0.09}, "r2SCAN": {"vacuum_step_hafnia_less_silica_eV": -0.234, "slab_gap_eV": 4.111, "highest_filled_state_shares": {"O": 0.92, "Si": 0.0, "Hf": 0.08, "Th": 0.0, "Gd": 0.0}, "lowest_empty_state_shares": {"O": 0.48, "Si": 0.29, "Hf": 0.05, "Th": 0.09, "Gd": 0.08}, "threshold_shift_V": -1.135, "largest_force_left_eV_per_angstrom": 0.267, "dopants": {"Gd": {"effective_coordination_number": 5.48, "oxygen_bond_angstrom": 2.281, "share_of_its_oxygens_on_Si": 0.48, "share_of_its_oxygens_on_Hf": 0.52}, "Th": {"effective_coordination_number": 6.14, "oxygen_bond_angstrom": 2.355, "share_of_its_oxygens_on_Si": 0.33, "share_of_its_oxygens_on_Hf": 0.58}}, "Si_O_Si_bridges": 41, "oxygens_on_one_Si": 14, "O_O_bonds": 0}, "structure_from_the_learned_potentials": {"cell_angstrom": [10.5, 10.5, 29.0], "elements": "O O Si O O O O Si Si O O Si O O O Si O O Si Si Si O O Si O O O Si O O Si Si O O O O O Si Si O O O Si Si O O Si O O Si O O O O O O O O O Si O Si Si O O O O Si Si O O Si Hf O O O Hf Hf O O O Hf O Hf O Hf Hf O O Hf Hf O O O O Hf O O O O Hf Hf O Hf Hf O O O O O O O O O Hf Hf Hf Hf O O O O O Hf O O Hf O O O O Hf O O O Hf Hf O O O Hf O O O Th Th O Gd Gd O O Gd O O Gd O O O Gd O O Gd O O O", "tags": "100010111010110001101101111100110011101101010001000101011110010100001000112212121111212222222122211212122112112211121222122111111112122211221221111111111111111111111", "positions_angstrom": [[1.163, 3.798, 13.506], [0.514, 7.755, 7.939], [7.578, 5.099, 5.977], [5.448, 2.96, 7.331], [8.364, 5.938, 15.947], [6.96, 9.418, 5.76], [9.506, 8.458, 10.865], [10.414, 4.565, 12.889], [3.649, 10.449, 9.24], [1.35, 4.02, 5.393], [5.381, 1.853, 16.672], [0.034, 3.964, 6.377], [0.193, 7.23, 15.227], [4.944, 9.418, 9.432], [3.249, 5.728, 5.623], [6.077, 6.374, 8.231], [7.47, 6.648, 5.403], [9.588, 6.282, 9.505], [9.976, 5.87, 15.658], [3.808, 7.034, 6.387], [8.042, 3.065, 11.411], [9.565, 5.024, 14.186], [5.039, 7.69, 5.558], [5.854, 2.003, 13.317], [3.089, 0.44, 13.276], [6.141, 0.625, 14.095], [8.155, 1.979, 10.255], [5.643, 4.647, 10.595], [6.71, 7.757, 7.664], [0.316, 5.029, 7.569], [7.928, 0.717, 9.258], [3.568, 1.268, 11.925], [4.504, 6.445, 7.761], [2.979, 3.756, 7.464], [7.203, 4.174, 10.634], [3.236, 0.094, 10.824], [7.266, 7.799, 10.035], [4.164, 3.02, 8.288], [8.644, 7.09, 10.629], [0.265, 0.18, 11.767], [4.05, 3.232, 5.14], [1.716, 6.282, 9.737], [5.555, 2.891, 5.725], [10.381, 9.163, 11.99], [9.461, 0.794, 8.571], [3.743, 1.508, 8.697], [9.966, 0.881, 7.042], [7.368, 10.234, 10.401], [0.534, 10.145, 6.729], [2.902, 4.169, 5.873], [2.411, 9.718, 8.468], [5.744, 6.011, 9.76], [6.595, 4.036, 5.213], [5.692, 8.902, 11.923], [0.008, 2.388, 6.765], [3.004, 6.449, 12.081], [0.383, 5.185, 16.809], [5.274, 4.808, 12.153], [1.328, 8.251, 11.79], [0.559, 6.25, 8.58], [9.084, 4.483, 5.812], [6.274, 9.036, 10.406], [1.488, 8.949, 7.383], [4.616, 3.712, 9.702], [8.576, 0.774, 6.232], [6.12, 1.372, 5.55], [6.996, 5.216, 7.513], [7.029, 0.372, 6.486], [1.597, 6.661, 11.337], [2.605, 8.134, 6.497], [6.599, 0.377, 8.11], [6.583, 7.89, 6.04], [1.888, 1.78, 18.167], [2.859, 2.01, 20.006], [6.586, 5.523, 23.852], [1.667, 0.275, 22.046], [4.098, 3.74, 19.71], [2.778, 9.022, 22.327], [8.501, 9.099, 15.952], [9.444, 3.773, 21.847], [5.97, 9.898, 18.958], [10.445, 9.239, 15.41], [2.809, 3.795, 18.016], [9.341, 3.799, 19.696], [4.144, 2.025, 23.816], [2.125, 8.893, 18.329], [0.192, 0.271, 23.433], [4.197, 0.275, 21.852], [9.392, 2.024, 23.807], [2.781, 2.024, 22.336], [8.028, 5.522, 22.324], [9.391, 5.527, 23.803], [6.588, 9.018, 23.852], [5.354, 4.278, 18.203], [1.335, 2.023, 23.86], [5.443, 0.269, 23.437], [4.194, 3.772, 21.852], [8.29, 7.233, 18.178], [2.696, 2.045, 16.239], [6.913, 3.77, 22.045], [1.719, 5.666, 18.345], [5.441, 7.269, 23.43], [9.611, 8.972, 13.432], [5.442, 3.77, 23.437], [8.03, 2.021, 22.329], [0.174, 5.307, 19.626], [0.689, 7.594, 18.806], [1.664, 3.772, 22.046], [8.184, 5.51, 20.221], [3.033, 9.203, 20.15], [9.442, 7.271, 21.84], [6.914, 0.271, 22.042], [0.14, 2.442, 18.912], [0.182, 0.595, 14.842], [4.378, 3.606, 16.365], [0.189, 3.772, 23.435], [7.144, 8.899, 17.656], [2.778, 5.524, 22.33], [1.334, 5.525, 23.854], [9.446, 0.276, 21.845], [8.328, 1.991, 20.196], [4.192, 7.27, 21.846], [6.587, 2.019, 23.856], [4.428, 0.222, 19.795], [8.313, 0.237, 18.068], [3.373, 0.197, 18.032], [9.517, 0.354, 19.626], [5.379, 2.052, 19.809], [2.946, 7.114, 17.604], [2.694, 2.583, 11.888], [0.805, 0.0, 18.763], [0.189, 7.272, 23.427], [8.746, 9.033, 20.149], [1.661, 7.273, 22.035], [4.144, 9.02, 23.802], [8.028, 9.021, 22.322], [7.082, 5.519, 17.483], [8.212, 6.369, 12.022], [6.912, 7.272, 22.035], [1.336, 9.019, 23.852], [9.462, 7.1, 19.755], [9.393, 9.023, 23.797], [4.142, 5.525, 23.807], [2.915, 5.344, 20.104], [7.158, 9.09, 14.096], [3.961, 0.223, 15.668], [6.052, 4.832, 15.828], [6.882, 1.944, 18.274], [7.213, 5.373, 13.81], [6.224, 7.174, 14.278], [0.425, 5.764, 11.957], [3.338, 4.418, 13.171], [5.154, 1.597, 11.892], [3.809, 8.63, 14.54], [4.497, 7.006, 15.873], [5.913, 7.16, 17.533], [8.101, 3.81, 18.109], [1.758, 9.439, 16.385], [0.941, 1.583, 13.208], [5.878, 9.342, 16.103], [9.52, 3.486, 12.001], [3.563, 8.678, 12.492], [4.796, 2.88, 14.195], [3.486, 5.084, 15.251], [7.256, 2.771, 12.863]]}, "structure_after_r2SCAN": {"cell_angstrom": [10.5, 10.5, 29.0], "elements": "O O Si O O O O Si Si O O Si O O O Si O O Si Si Si O O Si O O O Si O O Si Si O O O O O Si Si O O O Si Si O O Si O O Si O O O O O O O O O Si O Si Si O O O O Si Si O O Si Hf O O O Hf Hf O O O Hf O Hf O Hf Hf O O Hf Hf O O O O Hf O O O O Hf Hf O Hf Hf O O O O O O O O O Hf Hf Hf Hf O O O O O Hf O O Hf O O O O Hf O O O Hf Hf O O O Hf O O O Th Th O Gd Gd O O Gd O O Gd O O O Gd O O Gd O O O", "tags": "100010111010110001101101111100110011101101010001000101011110010100001000112212121111212222222122211212122112112211121222122111111112122211221221111111111111111111111", "positions_angstrom": [[1.156, 3.512, 13.459], [0.514, 7.755, 7.939], [7.578, 5.099, 5.977], [5.448, 2.96, 7.331], [8.421, 5.446, 15.795], [6.96, 9.418, 5.76], [9.59, 8.658, 10.812], [10.502, 4.288, 12.703], [3.672, 10.432, 9.207], [1.35, 4.02, 5.393], [5.366, 1.579, 16.445], [0.034, 3.964, 6.377], [0.227, 6.878, 15.181], [4.993, 9.412, 9.368], [3.249, 5.728, 5.623], [6.077, 6.374, 8.231], [7.47, 6.648, 5.403], [9.678, 6.342, 9.571], [10.028, 5.479, 15.478], [3.808, 7.034, 6.387], [8.059, 3.072, 11.221], [9.608, 4.82, 13.93], [5.039, 7.69, 5.558], [5.971, 1.784, 13.135], [3.315, 0.24, 13.242], [6.344, 0.418, 13.893], [7.931, 2.141, 9.942], [5.687, 4.696, 10.572], [6.71, 7.757, 7.664], [0.316, 5.029, 7.569], [7.907, 0.732, 9.194], [3.598, 1.118, 11.875], [4.504, 6.445, 7.761], [2.979, 3.756, 7.464], [7.287, 4.359, 10.661], [3.232, -0.027, 10.771], [7.392, 7.864, 9.913], [4.164, 3.02, 8.288], [8.747, 7.25, 10.623], [0.654, 0.079, 12.084], [4.05, 3.232, 5.14], [1.815, 6.19, 9.601], [5.555, 2.891, 5.725], [10.606, 9.101, 11.983], [9.461, 0.794, 8.571], [3.743, 1.508, 8.697], [9.966, 0.881, 7.042], [7.41, 10.289, 10.393], [0.534, 10.145, 6.729], [2.902, 4.169, 5.873], [2.411, 9.718, 8.468], [5.745, 6.094, 9.779], [6.595, 4.036, 5.213], [5.809, 8.803, 11.815], [0.008, 2.388, 6.765], [3.152, 6.295, 11.885], [0.477, 4.693, 16.53], [5.338, 4.747, 12.131], [1.401, 8.047, 11.644], [0.559, 6.25, 8.58], [9.084, 4.483, 5.812], [6.352, 9.052, 10.315], [1.488, 8.949, 7.383], [4.682, 3.748, 9.666], [8.576, 0.774, 6.232], [6.12, 1.372, 5.55], [6.996, 5.216, 7.513], [7.029, 0.372, 6.486], [1.712, 6.485, 11.209], [2.605, 8.134, 6.497], [6.599, 0.377, 8.11], [6.583, 7.89, 6.04], [1.909, 1.357, 17.807], [2.901, 1.592, 19.676], [6.649, 5.111, 23.487], [1.73, -0.137, 21.681], [4.141, 3.315, 19.385], [2.841, 8.61, 21.963], [8.553, 8.588, 15.771], [9.507, 3.362, 21.483], [6.062, 9.656, 18.622], [10.49, 8.894, 15.363], [2.905, 3.339, 17.671], [9.423, 3.384, 19.347], [4.207, 1.613, 23.452], [2.213, 8.487, 18.034], [0.254, -0.14, 23.068], [4.26, -0.136, 21.487], [9.455, 1.613, 23.443], [2.844, 1.613, 21.972], [8.091, 5.11, 21.959], [9.454, 5.116, 23.439], [6.65, 8.606, 23.488], [5.432, 3.973, 17.978], [1.398, 1.611, 23.495], [5.506, -0.143, 23.072], [4.257, 3.36, 21.488], [8.426, 6.836, 17.876], [2.57, 1.567, 15.818], [6.976, 3.358, 21.68], [1.805, 5.265, 18.03], [5.504, 6.858, 23.066], [9.879, 8.72, 13.401], [5.505, 3.359, 23.073], [8.093, 1.61, 21.965], [0.238, 4.9, 19.283], [0.779, 7.182, 18.472], [1.727, 3.361, 21.682], [8.23, 5.106, 19.834], [3.131, 8.804, 19.808], [9.504, 6.86, 21.476], [6.977, -0.141, 21.678], [0.193, 1.992, 18.603], [-0.09, 0.323, 15.09], [4.521, 3.364, 16.11], [0.252, 3.361, 23.071], [7.279, 8.524, 17.438], [2.841, 5.113, 21.966], [1.397, 5.113, 23.489], [9.509, -0.135, 21.48], [8.406, 1.587, 19.864], [4.255, 6.858, 21.482], [6.65, 1.607, 23.492], [4.477, -0.121, 19.468], [8.455, -0.163, 17.744], [3.422, -0.152, 17.728], [9.611, -0.036, 19.305], [5.428, 1.687, 19.506], [3.043, 6.723, 17.372], [2.749, 2.431, 11.856], [0.873, -0.435, 18.433], [0.252, 6.86, 23.063], [8.789, 8.628, 19.777], [1.724, 6.861, 21.671], [4.207, 8.609, 23.438], [8.091, 8.61, 21.958], [7.175, 5.182, 17.378], [8.308, 6.64, 12.051], [6.975, 6.86, 21.67], [1.399, 8.608, 23.488], [9.574, 6.687, 19.431], [9.456, 8.611, 23.433], [4.205, 5.113, 23.443], [2.95, 4.919, 19.76], [7.351, 8.792, 13.838], [4.185, -0.15, 15.482], [6.057, 4.656, 15.663], [6.974, 1.503, 17.97], [7.285, 5.125, 13.665], [6.322, 6.941, 14.102], [0.658, 5.475, 11.844], [3.34, 4.267, 13.004], [5.198, 1.418, 11.737], [3.924, 8.334, 14.34], [4.632, 6.69, 15.684], [6.024, 6.852, 17.39], [8.173, 3.401, 17.794], [1.894, 9.056, 16.094], [1.235, 1.341, 13.842], [6.043, 9.046, 15.876], [9.561, 3.416, 11.7], [3.67, 8.506, 12.301], [4.946, 2.704, 14.019], [3.473, 4.79, 15.116], [7.323, 2.625, 12.646]]}, "run_times": ["melt and quench of 2 cells with the learned potential PET-MAD, 64 runs (165 atoms): 2,091 to 6,829 s each on 4 vCPUs (AMD EPYC, Intel Xeon).", "r²SCAN relaxation in VASP, 128 runs (165 atoms): 1,042 to 4,880 s each on 16 vCPUs (AMD EPYC, Intel Xeon).", "HSE06 single point in VASP, 4 runs (165 atoms): 1,781 to 2,546 s each on 16 vCPUs (AMD EPYC)."]}